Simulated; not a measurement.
{"series": "The intrinsic stacking fault on (1 1 1) in zinc-blende BN, by free carriers", "what_changes": "the free carriers", "about": "These values are gathered from the members' own records, and the series may have further members that aren't given here. A pair of members is compared in the methods that have both. The methods disagree on it if two put it in opposite orders, each by more than any stated margin, and it's otherwise too close to tell if one is within that margin. Signs are counted likewise. A percentage is null where the mean size is within the margin. Agreement between methods doesn't show that they're right.", "quantities": [{"quantity": "the fault's energy, in mJ/m²", "methods_and_checks": [{"for": ["10×10²⁰ free electrons per cm³", "2×10²⁰ free electrons per cm³", "2×10²⁰ free holes per cm³", "10×10²⁰ free holes per cm³"], "about": "r²SCAN relaxed a member in the DFT code, with plane waves and PAW, and any other functional is a single point on that structure, scaled to its own volume but for HSE06 and TASK. The carriers have a uniform background of opposite charge in place of dopants, in the neutral crystal's lattice. The smearing weakens their binding, and a deep level can draw only on the carriers of this short cell. Against measured intrinsic, I2 and single Shockley faults in 20 semiconductors, the median error was 10% (6 mJ/m²) in r²SCAN, 11% in HSE06, 18% in PBEsol and 29% in LDA. r²SCAN missed by a factor of 1.7 to 4.6 in ZnO, where it was low, and in GaN, InN, BeO, ZnS and ZnSe, where it was high. Other stackings' energies weren't checked. The effect of strain or of carriers hasn't been checked against measurements."}, {"for": ["none"], "about": "r²SCAN relaxed a member in the DFT code, with plane waves and PAW, and any other functional is a single point on that structure, scaled to its own volume but for HSE06 and TASK. Against measured intrinsic, I2 and single Shockley faults in 20 semiconductors, the median error was 10% (6 mJ/m²) in r²SCAN, 11% in HSE06, 18% in PBEsol and 29% in LDA. r²SCAN missed by a factor of 1.7 to 4.6 in ZnO, where it was low, and in GaN, InN, BeO, ZnS and ZnSe, where it was high. Other stackings' energies weren't checked."}], "members": [{"member": "10×10²⁰ free electrons per cm³", "r2SCAN": 268.0, "HSE06": 271.0, "PBEsol": 238.0, "LDA": 253.0}, {"member": "2×10²⁰ free electrons per cm³", "r2SCAN": 217.0, "HSE06": 218.0, "PBEsol": 187.0, "LDA": 200.0}, {"member": "none", "r2SCAN": 208.0, "HSE06": 209.0, "PBEsol": 178.0, "LDA": 191.0}, {"member": "2×10²⁰ free holes per cm³", "r2SCAN": 206.0, "HSE06": 207.0, "PBEsol": 176.0, "LDA": 189.0}, {"member": "10×10²⁰ free holes per cm³", "note": "In HSE06 the DFT code warned of excitonic_instability. That is a numerical caution on a cell with little or no gap, and not a finding.", "r2SCAN": 202.0, "HSE06": 203.0, "PBEsol": 172.0, "LDA": 186.0}], "agreement": {"margin": 2.0, "all methods": {"on_each_member's_sign": {"agree": 5, "disagree": 0}, "on_each_pair's_order": {"agree": 9, "disagree": 0, "too_close_to_tell": 1}}, "HSE06 against r2SCAN": {"on_each_member's_sign": {"agree": 5, "disagree": 0}, "on_each_pair's_order": {"agree": 9, "disagree": 0, "too_close_to_tell": 1}, "mean_difference": 1.4, "mean_absolute_difference_as_percent_of_the_mean_size": 0.6, "mean_absolute_difference_in_changes_between_members_as_percent_of_their_mean_size": 2.8}, "PBEsol against r2SCAN": {"on_each_member's_sign": {"agree": 5, "disagree": 0}, "on_each_pair's_order": {"agree": 9, "disagree": 0, "too_close_to_tell": 1}, "mean_difference": -30.0, "mean_absolute_difference_as_percent_of_the_mean_size": 13.6, "mean_absolute_difference_in_changes_between_members_as_percent_of_their_mean_size": 0.0}, "LDA against r2SCAN": {"on_each_member's_sign": {"agree": 5, "disagree": 0}, "on_each_pair's_order": {"agree": 9, "disagree": 0, "too_close_to_tell": 1}, "mean_difference": -16.4, "mean_absolute_difference_as_percent_of_the_mean_size": 7.4, "mean_absolute_difference_in_changes_between_members_as_percent_of_their_mean_size": 3.5}}}]}